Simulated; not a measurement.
{"formula": "C5H10BrN3O", "space_group": "P-1", "property": "orbital make-up of the electronic states", "method": {"name": "r²SCAN+rVV10, with Löwdin's projections of the states", "program": "our DFT code", "known_error": "In our tests on 61 crystals, our DFT code and VASP agreed within 0.05 eV on a centre and 1 point on a share nine times in ten, but another choice of orbitals often changes a share by 10 to 60% of itself, and typically moves a centre by 0.1 eV, or by 0.3 for an early metal's d and 0.7 for a metal's p."}, "notes": ["Our DFT code projects the states on free atoms' orbitals, made orthogonal by Löwdin's method, and our own script averages over energy, so counts and shares are approximate.", "A shell's centre is the mean energy of the middle 80% of its filled states, over all its element's atoms, and its marks are the means around their 10% and 90% points. Its count includes its share of the bonds, so a formally empty shell has one too.", "What a shell has below the lowest energy that is counted, as in the 2s bands of N, O and F, is left out, so its count can be short.", "Energies are from the valence-band top, and states are counted down to −12 eV. A shell may have gaps between its marks, so its centre is a mean and needn't be a level. Weight in a distant band can pull a mark far out, and the centre too.", "The shares of the highest filled and the lowest empty state are means over any states that are degenerate with them. Those within 0.3 eV can differ, since a flatter band nearby can outweigh that state.", "The rest of the states lies in shells that aren't named, such as most elements' outer s, or in no orbital, as between the atoms.", "These states are calculated without spin–orbit coupling, which would split Br 4p.", "The remaining notes are on the crystal's structure and ground state.", "In a crystal of molecules, the gap in r²SCAN+rVV10 was typically 35 to 45% narrower than by G₀W₀ in our tests."], "caution": "The crystal's structure or ground state is in some doubt; see the notes after the results.", "structure": {"cell": {"a": 8.177, "b": 6.759, "c": 7.99, "alpha": 98.63, "beta": 109.53, "gamma": 104.78}, "sites": [["C", "2i", -0.0113, 0.2104, 0.308], ["C", "2i", -0.0179, 0.2698, 0.6589], ["C", "2i", 0.1819, 0.7917, 0.4948], ["C", "2i", 0.175, 0.8207, 0.6675], ["C", "2i", 0.152, 0.2747, 0.4631], ["H", "2i", 0.0067, 0.8182, 0.8269], ["H", "2i", 0.1221, 0.7054, 0.1452], ["H", "2i", 0.1161, 0.3642, 0.9385], ["H", "2i", 0.3098, 0.8171, 0.4758], ["H", "2i", 0.3021, 0.8706, 0.7876], ["H", "2i", 0.353, 1.0196, 0.1147], ["H", "2i", 0.2623, 0.3433, 0.7443], ["H", "2i", 0.414, 0.2308, 0.0658], ["H", "2i", 0.3286, 0.2721, 0.3345], ["H", "2i", 0.4277, 0.3348, 0.5745], ["O", "2i", 0.3333, 0.1561, 0.1183], ["N", "2i", -0.0073, 0.2941, 0.8321], ["N", "2i", 0.1422, 0.3018, 0.6323], ["N", "2i", 0.3187, 0.3166, 0.4581], ["Br", "2i", 0.4027, 0.6876, 0.1139]], "relaxed_in": "r²SCAN+rVV10", "starting_structure": "a measured one from the Crystallography Open Database"}, "values": {"filled_shells": {"C 2p": {"electrons_per_atom": 2.4, "centre_eV": -5.36, "lower_mark_eV": -8.7, "upper_mark_eV": -1.3}, "H 1s": {"electrons_per_atom": 0.5, "centre_eV": -7.17, "lower_mark_eV": -9.4, "upper_mark_eV": -4.4}, "O 2p": {"electrons_per_atom": 5.0, "centre_eV": -4.73, "lower_mark_eV": -8.3, "upper_mark_eV": -2.4}, "N 2p": {"electrons_per_atom": 3.6, "centre_eV": -5.95, "lower_mark_eV": -9.6, "upper_mark_eV": -1.4}, "Br 4p": {"electrons_per_atom": 5.7, "centre_eV": -1.65, "lower_mark_eV": -2.3, "upper_mark_eV": -1.3}}, "shares_within_0.3_eV_of_the_valence_band_top_percent": {"C 2p": 61, "N 2p": 36, "Br 4p": 1, "the rest": 2}, "shares_within_0.3_eV_of_the_conduction_band_bottom_percent": {"C 2p": 67, "N 2p": 24, "H 1s": 1, "Br 4p": 1, "the rest": 7}, "shares_of_the_highest_filled_state_percent": {"C 2p": 63, "N 2p": 34, "Br 4p": 1, "the rest": 2}, "shares_of_the_lowest_empty_state_percent": {"C 2p": 66, "N 2p": 24, "H 1s": 2, "the rest": 8}}, "ground_state": {"method": "r²SCAN+rVV10", "program": "our DFT code", "energy_above_hull_meV_per_atom": 110, "magnetic_order": "none"}, "notes_on_the_results": {"notes": ["The remaining notes are on the crystal's structure and ground state.", "The crystal's relaxation moved far from the starting structure.", "Its cell's a ends 15% longer than in the measured structure from which it began, which is beyond the usual error."]}, "run_times": {"this_property": ["Our DFT code, r²SCAN+rVV10 single point with density of states (40 atoms, 4×4×4 k-mesh, 576-point k-mesh for the density of states): 76 s on 16 vCPUs (AMD EPYC)."]}}